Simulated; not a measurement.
{"formula": "CaLa2Pd", "space_group": "Cmcm", "property": "orbital make-up of the electronic states", "method": {"name": "r²SCAN, with Löwdin's projections of the states", "program": "our DFT code", "known_error": "In our tests on 61 crystals, our DFT code and VASP agreed within 0.05 eV on a centre and 1 point on a share nine times in ten, but another choice of orbitals often changes a share by 10 to 60% of itself, and typically moves a centre by 0.1 eV, or by 0.3 for an early metal's d and 0.7 for a metal's p."}, "notes": ["Our DFT code projects the states on free atoms' orbitals, made orthogonal by Löwdin's method, and our own script averages over energy, so counts and shares are approximate.", "A shell's centre is the mean energy of the middle 80% of its filled states, over all its element's atoms, and its marks are the means around their 10% and 90% points. Its count includes its share of the bonds, so a formally empty shell has one too.", "Energies are from the Fermi level, and states are counted down to −12 eV, or −17 for La 5d. A shell may have gaps between its marks, so its centre is a mean and needn't be a level. Weight in a distant band can pull a mark far out, and the centre too.", "Densities of states are of both spins, and are converged to about 5%, except beside narrow peaks and in dips. Those at the Fermi level are averaged over about 0.1 eV, so beside a steep edge they take in its tail.", "The rest of the states lies in shells that aren't named, such as most elements' outer s, or in no orbital, as between the atoms. Most metals' empty p shells aren't projected on, so their neighbours' counts and shares take in part of that weight.", "The empty d shell of Ca is projected on for the shares, and not for the counts.", "The d shells of Ca and La are wide enough to take in part of the neighbours' states, so their weight in the filled states and at the Fermi level can be too high.", "The f shell of La is empty in the free atom, so its count is mixed in from other states, and its weight in the filled states and at the Fermi level depends much on the projection.", "The remaining notes are on the crystal's structure and ground state.", "r²SCAN can give a metal moments that are too large, or that the real one lacks, and can choose the wrong order."], "structure": {"cell": {"a": 4.058, "b": 12.731, "c": 10.075}, "sites": [["Ca", "4c", 0, 0.0814, 0.25], ["La", "8f", 0, 0.3584, 0.0643], ["Pd", "4c", 0, 0.7699, 0.25]], "relaxed_in": "r²SCAN", "starting_structure": "a calculated one from the Alexandria database"}, "values": {"filled_shells": {"La 5d": {"electrons_per_atom": 2.4, "centre_eV": -1.22, "lower_mark_eV": -3.4, "upper_mark_eV": -0.2}, "La 4f": {"electrons_per_atom": 0.1, "centre_eV": -1.59, "lower_mark_eV": -3.5, "upper_mark_eV": -0.1}, "Pd 4d": {"electrons_per_atom": 9.3, "centre_eV": -3.36, "lower_mark_eV": -3.7, "upper_mark_eV": -3.0}}, "states_at_the_fermi_level_per_eV_per_atom": 0.89, "mean_states_per_eV_per_atom_in_ranges_from_the_fermi_level": {"−1.5 to 0 eV": 0.86, "−0.3 to 0 eV": 0.91, "0 to 0.3 eV": 0.93, "0 to 1.5 eV": 1.4}, "shares_at_the_fermi_level_percent": {"La 5d": 65, "Ca 3d": 11, "La 4f": 5, "Pd 4d": 3, "the rest": 16}, "states_at_the_fermi_level_per_eV_per_atom_of_its_element": {"Ca 3d": 0.41, "La 5d": 1.15, "La 4f": 0.096, "Pd 4d": 0.1}}, "ground_state": {"method": "r²SCAN", "program": "our DFT code", "energy_above_hull_meV_per_atom": 55, "magnetic_order": "ferromagnetic", "kind_of_order_is_decided_in_this_method": false}, "notes_on_the_results": {"notes": ["Within 1.5 eV of the Fermi level the density of states, per eV and atom and averaged over about 0.1 eV, is highest (2.11) at the upper end of that range. Within 1.5 eV of the Fermi level it is lowest (0.58) at −1.15 eV."]}, "run_times": {"this_property": ["Our DFT code, r²SCAN single point with density of states, 2 runs (8 atoms, 324 k-points, 2,023-point k-mesh for the density of states, spin-polarised): 1.8 to 2.2 min each on 16 vCPUs (Intel Xeon).", "Of these, the runs added for the analysis of the shells (methods run: r²SCAN) used 28 vCPU-minutes.", "Of these, the runs added for the analysis of the Fermi level (methods run: r²SCAN) used 36 vCPU-minutes.", "A calculation may also rest on runs that weren't added for it."]}}